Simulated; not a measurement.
{"formula": "Na2BaPuCl8", "space_group": "P2/m", "property": "effective masses", "method": {"name": "r²SCAN+rVV10 without spin–orbit coupling or phonons, as the bare bands' conductivity masses, averaged over each edge's carriers at 300 K", "program": "The DFT code and BoltzTraP2 26.3.1", "known_error": "We have no test on magnets or on bands as narrow as its electrons', whose masses depend strongly on the functional, and whose real carriers often hop as small polarons."}, "notes": ["A carrier's mass is the harmonic mean over directions.", "The distance to the next band is the least at one k-point, among the states within 0.1 eV of the edge.", "A density-of-states mass is that of one band with both spins which would hold as many carriers.", "The moments are held in their order, which a real crystal may have lost at 300 K. Another order, even of nearly the same energy, can halve or double a heavy mass.", "Values are capped at 50 mₑ. A heavier mass is only rough, and the interpolation's noise can make it far too light.", "In reality an actinide's 5f bands are much changed by spin–orbit coupling and by correlation, which are left out, so the figures for any edge that is made of them are only a rough guide.", "Coordinates of k are in the reciprocal axes of the conventional cell.", "The remaining notes are on the crystal's structure and ground state.", "A partly filled 5f shell has several states in r²SCAN, and a calculation can end in one that is up to 0.1 eV per atom above the lowest, with another gap and another ranking of the magnetic orders.", "r²SCAN puts the filled 5f levels of plutonium too high and the empty ones too low, so the real gap may be much wider than r²SCAN's, as it was by 1.5 to 2 eV in our tests of three dioxides.", "r²SCAN+rVV10 can choose the wrong magnetic order, or give one to a crystal that really has none."], "caution": "Some of these results are doubtful; see the notes after them.", "values": {"electron_mass_mₑ": 9.4, "electron_masses_by_direction_mₑ": {"along a": 3.3, "along c": "over 50", "along b": "over 50"}, "electron_density_of_states_mass_mₑ": 6.1, "effective_density_of_conduction_states_at_300_K_per_cm3": 3.8e+20, "conduction_bottom_at": "zone-boundary point k = (0.5, 0, 0)", "distance_to_the_next_conduction_band_of_its_spin_eV": 0.16, "distance_to_the_conduction_bottom_of_the_other_spin_eV": 1.12, "hole_mass_mₑ": 1.3, "hole_masses_by_direction_mₑ": {"along c": 0.47, "normal to the bc plane": 6.1, "along b": 47}, "hole_density_of_states_mass_mₑ": 3.5, "effective_density_of_valence_states_at_300_K_per_cm3": 1.6e+20, "valence_top_at": "Γ", "distance_to_the_next_valence_band_of_its_spin_eV": 0.1, "distance_to_the_valence_top_of_the_other_spin_eV": 0.01}, "structure": {"cell": {"a": 4.848, "b": 9.5, "c": 6.955, "beta": 90.71}, "sites": [["Na", "2i", 0, 0.2395, 0], ["Ba", "1g", 0.5, 0, 0.5], ["Pu", "1h", 0.5, 0.5, 0.5], ["Cl", "2m", 0.005, 0, 0.7628], ["Cl", "2n", 0.0028, 0.5, 0.7193], ["Cl", "4o", 0.4971, 0.2834, 0.2524]], "relaxed_in": "r²SCAN+rVV10", "starting_structure": "a calculated one from the Alexandria database"}, "ground_state": {"method": "r²SCAN+rVV10", "program": "dft", "energy_above_hull_meV_per_atom": 60, "magnetic_order": "ferromagnetic", "kind_of_order_is_decided_in_this_method": false}, "notes_on_the_results": {"notes": ["Electrons, whose edge lies at the zone-boundary point k = (0.5, 0, 0): 3.30 mₑ along a, 93 along c and 150 along b, with a harmonic mean of 9.38. Their density-of-states mass, that of one band with both spins which would hold as many carriers as all their valleys do, is 6.14 mₑ. At the edge's own wavevector, the next band of its spin lies 0.24 eV higher. Among the states within 0.1 eV of the edge, that vertical distance falls to about 0.16 eV. The other spin's edge lies about 1.12 eV higher.", "The gap of these bands, 0.51 eV, is well under HSE06's, 1.52, so their edges may be other states than the real ones, or have other shapes.", "The remaining notes are on the crystal's structure and ground state.", "The crystal's relaxation moved far from the starting structure.", "The ground state's moments on plutonium are the spins alone, without the orbital moments that spin–orbit coupling brings. The real moments on plutonium, and their order, may be quite different, or they may vanish.", "The magnetic order is undecided, since the lowest states are too close to rank with confidence."]}, "run_times": {"this_property": ["r²SCAN+rVV10 single point with band energies, 7 runs (12 atoms, 144 k-points, spin-polarised): from 55 s (bands at 62 k-points) to 2.7 min (bands at 320 k-points) on 16 vCPUs, summing to 12 min.", "BoltzTraP2, band interpolation and Boltzmann transport (12 atoms, 10 bands, 824 irreducible k-points): 36 s on 4 vCPUs (AMD EPYC).", "Together these used 3.2 vCPU-hours."]}}